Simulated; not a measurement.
{"formula": "MoSi2", "space_group": "P6_222", "property": "point defect", "of": {"defect": "C on Si's site"}, "method": {"name": "r²SCAN supercell at one k-point, searched from several starting structures in PBEsol, corrected for its size, and set against HSE06's band edges, with the energies of the states that are stable or nearly so from a larger supercell of 162 atoms", "program": "VASP 6.6.1, with our DFT code for the band edges and the permittivity, and pydefect 0.10.1 for the correction", "known_error": "This sort of defect wasn't checked systematically, but donors' levels deeper than 0.1 eV were 0.4 eV from measured ones on average, and anion vacancies' 0.6 eV; formation energies were 0.5 eV off for Schottky and Frenkel pairs, nearly all in halides, and a like calculation of neutral oxygen vacancies was 0.8 eV off; those tests had no larger supercell."}, "notes": ["Charges from +2 to −4 were calculated, in a supercell of 72 atoms whose images lie 10.3 Å apart. There, at one mean-value k-point, away from Γ, VASP relaxed 39 defect structures with PBEsol, and then, with r²SCAN, the best at each charge that the defect held. A relaxation stops, often at its first step in the second functional, once it is predicted to gain under 4 meV more in the first or 8 meV in the second, and that gain is counted. One that runs out of steps may have up to 50 meV left. The size correction (after Kumagai and Oba) uses a static permittivity of 47 to 55 by axis.", "The remaining notes are on the crystal's structure and ground state.", "A real form can lie above another if it is made at high pressure or temperature. DFT can also misrank two forms, as r²SCAN puts rutile above anatase, and hcp Co above bcc.", "In an intermetallic compound, boride, carbide or silicide of a transition metal, the gap in r²SCAN can be too wide as well as too narrow."], "caution": "Some of these results are doubtful; see the notes after them.", "structure": {"cell": {"a": 4.584, "c": 6.576}, "sites": [["Mo", "3c", 0.5, 0, 0], ["Si", "6i", 0.1639, 0.3278, 0]], "relaxed_in": "r²SCAN", "starting_structure": "a calculated one from the Materials Project"}, "values": {"host_band_gap_eV": 0.54, "stable_charges": null, "transition_levels": [{"charges": "-1/-2", "above_valence_band_eV": null, "below_conduction_band_eV": null}, {"charges": "-2/-4", "above_valence_band_eV": 0.48, "below_conduction_band_eV": 0.06}], "formation_energy_with_fermi_level_at_valence_band_top_eV": {"-1": null, "-2": 4.13, "-4": 5.08}, "formation_energy_with_fermi_level_in_mid_gap_eV": null, "growth_for_these_energies": {"favours_the_defect": "most", "chemical_potentials_from_elements_at_0_K_eV": {"C": -0.11, "Si": -0.49}, "in_equilibrium_with": ["solid SiC from the Materials Project", "solid Mo₅Si₃ from the Materials Project"]}}, "ground_state": {"method": "r²SCAN", "program": "our DFT code", "energy_above_hull_meV_per_atom": 30, "magnetic_order": "none"}, "notes_on_the_results": {"notes": ["Aligned by the mean electrostatic potential, HSE06's valence-band top lies 0.21 eV below r²SCAN's, and its conduction-band bottom 0.17 eV above r²SCAN's, whose gap is 0.16 eV with the supercell's settings. Unless it is said below, a deep level stays put while those edges move, so its depth changes by that edge's shift.", "With r²SCAN, VASP also relaxed the states that are stable or nearly so in a larger supercell, of 162 atoms whose images lie 13.2 Å apart, and corrected them likewise. That changed their energies by 0.00 eV at 0, +0.01 eV at −2 and +0.08 eV at −4. The results include those changes, while the structures and any other state's energy are the first cell's. Counting from the valence-band top, the first cell alone gave (0/−2) unsettled at 0.27 eV; (−2/−4) unsettled at 0.44 eV.", "The level (−1/−2) isn't settled: at a charge of −1, its hole might trap itself in so polar a crystal, and no distortion that would trap it was calculated. Whatever that state's energy, the charges 0 and −2 cross 0.28 eV above the valence-band top and 0.26 eV below the conduction-band bottom. The level (−2/−4) is where those two charges cross, but the charge −3 may be stable between them, since its hole might trap itself in so polar a crystal, and no distortion that would trap it was calculated. The charge of −2 may not be stable at all, since the state at a charge of −3 may lie lower.", "At a charge of 0, it has 4 Si at 2.26 to 2.69 Å and 4 Mo at 2.38 to 2.60 Å, where Si had 5 Si at 2.55 to 2.67 Å and 5 Mo at 2.57 to 2.67 Å, and lies 0.3 Å off the site. At a charge of −2, it has 3 Si at 1.91 to 2.04 Å and 3 Mo at 2.18 to 2.67 Å, where Si had 5 Si at 2.55 to 2.67 Å and 5 Mo at 2.57 to 2.67 Å, and lies 1.2 Å off the site. At a charge of −4, it has 4 Si at 1.92 to 2.66 Å and 2 Mo at 2.06 Å, where Si had 5 Si at 2.55 to 2.67 Å and 5 Mo at 2.57 to 2.67 Å, and lies 1.5 Å off the site.", "These further numbers aren't settled. States at a charge of −1 and −3 aren't counted, since a carrier might trap itself more deeply. If they are counted, then by r²SCAN's own states, at 0, −1, −2, −3 and −4, the metastable (−3/−4) lies 0.18 eV above the valence-band top, (0/−1) lies 0.22 eV above the valence-band top and (−1/−2) lies 0.20 eV below the conduction-band bottom. A carrier in a wide orbital is counted from its band edge there, and moves with it from r²SCAN to HSE06. The energy of so spread a hole depends on the cell. At its one k-point, the perfect crystal's highest filled level lies 0.34 eV below the valence-band top. The formation energy in mid-gap is then 3.53 eV, under the conditions of growth that favour the defect most.", "Whether a charge more positive than −1 is stable isn't known, since that turns on an energy that this method can't give.", "These numbers aren't settled, and are only for information. The charges that came out stable are 0, −2 and −4. With the Fermi level at the valence-band top, the formation energy came out at 3.58 eV at a charge of 0 and 4.12 eV or less at −1. A bound isn't a run's energy, but that of the next charge with a weakly bound carrier added. Counted from the valence-band top, the runs put the level (0/−2) at 0.28 eV. In mid-gap the formation energy came out at 3.58 eV.", "The level (−2/−4) lies inside r²SCAN's own conduction band, and would leave the gap if it moved with that edge to HSE06's. The level (−2/−4) lies so near the conduction-band bottom that the charge −4 may not be stable. An electron that might trap itself beside it wasn't sought. Only the nearest neighbours are listed, so longer bonds may be left out.", "The remaining notes are on the crystal's structure and ground state.", "The crystal lies 30 meV per atom above another structure of this formula, a measured one (COD 1010282) in space group I4/mmm."]}, "run_times": {"this_property": ["Our DFT code, r²SCAN single point (9 atoms, 100 k-points): 3 s on 4 vCPUs (Intel Xeon 6975P-C).", "Our DFT code, HSE06 single point with band energies (9 atoms, 144 k-points, bands at 1 k-point): 24 s on 16 vCPUs (AMD EPYC).", "Our DFT code, r²SCAN single point with band energies (9 atoms, 245 k-points, bands at 4 k-points): 6 s on 4 vCPUs (AMD EPYC).", "Our DFT code, r²SCAN DFPT Γ-point phonons, permittivity and Born charges with their ground state (9 atoms, 384 k-points, 1,152-point k-mesh for the density and further k-points of its own for the field's response): 2.8 min on 4 vCPUs (Intel Xeon Platinum 8488C).", "pydefect, finite-size charge corrections, 43 runs: 1 to 4 s each on 4 vCPUs, summing to 1.7 min.", "Its runs, timed or not, include those on the perfect crystal, and any on an element, but not those behind its hull of competing phases."]}}